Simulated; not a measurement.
{"formula": "In4B6O15", "space_group": "R3", "property": "electric field gradients and quadrupole couplings", "method": {"name": "r²SCAN", "program": "dft", "known_error": "In our tests on 74 crystals, 83 quadrupole couplings of various elements lay typically 10% from the measured ones, and within 25% four times in five, though small ones can be far off."}, "notes": ["The gradients are for atoms at rest. Vzz is the tensor's principal value of largest size. A coupling is the size of eQVzz/h, for the isotope's tabulated quadrupole moment Q (Stone, IAEA, INDC(NDS)-0833, 2021). A site's number counts its element's sites in the structure's order.", "Spin–orbit coupling is left out, which can move the gradients at and beside In. In our tests it moved some heavy elements' by next to nothing, and Bi's in Bi₂Se₃ by over half.", "The remaining notes are on the crystal's structure and ground state.", "The gap in r²SCAN is typically 20 to 30% too narrow, by our tests."], "caution": "Some of these results are doubtful; see the notes after them.", "values": {"sites": {"In1": {"Vzz_1e21_V_per_m2": -0.58, "asymmetry": 0.0, "Vzz_axis": "along c", "isotope": "115In", "quadrupole_coupling_size_MHz": 10.9, "highest_NQR_line_MHz": 1.81}, "In2": {"Vzz_1e21_V_per_m2": 13.7, "asymmetry": 0.69, "Vzz_axis": "at 90° to its shortest bond (to O)", "isotope": "115In", "quadrupole_coupling_size_MHz": 256, "highest_NQR_line_MHz": 41.0}, "B1": {"Vzz_1e21_V_per_m2": 2.75, "asymmetry": 0.1, "isotope": "11B", "quadrupole_coupling_size_MHz": 2.7, "highest_NQR_line_MHz": 1.35}, "B2": {"Vzz_1e21_V_per_m2": 2.51, "asymmetry": 0.08, "isotope": "11B", "quadrupole_coupling_size_MHz": 2.46, "highest_NQR_line_MHz": 1.23}, "O1": {"Vzz_1e21_V_per_m2": -9.98, "asymmetry": 0.57, "isotope": "17O", "quadrupole_coupling_size_MHz": 6.18, "highest_NQR_line_MHz": 1.76}, "O2": {"Vzz_1e21_V_per_m2": -6.99, "asymmetry": 0.86, "isotope": "17O", "quadrupole_coupling_size_MHz": 4.33, "highest_NQR_line_MHz": 1.17}, "O3": {"Vzz_1e21_V_per_m2": 7.05, "asymmetry": 0.75, "isotope": "17O", "quadrupole_coupling_size_MHz": 4.37, "highest_NQR_line_MHz": 1.2}, "O4": {"Vzz_1e21_V_per_m2": 9.91, "asymmetry": 0.57, "isotope": "17O", "quadrupole_coupling_size_MHz": 6.13, "highest_NQR_line_MHz": 1.74}, "O5": {"Vzz_1e21_V_per_m2": -7.98, "asymmetry": 0.55, "isotope": "17O", "quadrupole_coupling_size_MHz": 4.94, "highest_NQR_line_MHz": 1.41}}}, "structure": {"cell": {"a": 13.006, "c": 6.748}, "sites": [["In", "3a", 0, 0, 0], ["In", "9b", 0.0396, 0.7803, 0.0624], ["B", "9b", 0.1783, 0.051, 0.3234], ["B", "9b", 0.1884, 0.7168, 0.3219], ["O", "9b", 0.0447, 0.1476, 0.2064], ["O", "9b", 0.0753, 0.6871, 0.276], ["O", "9b", 0.1483, 0.1262, 0.8433], ["O", "9b", 0.1599, 0.0493, 0.5267], ["O", "9b", 0.1837, 0.7878, 0.9009]], "relaxed_in": "r²SCAN", "starting_structure": "a guess, made by putting other elements into another crystal's structure, and relaxing or resizing it with learned potentials"}, "ground_state": {"method": "r²SCAN", "program": "dft", "energy_above_hull_meV_per_atom": 100, "magnetic_order": "none"}, "notes_on_the_results": {"notes": ["By Löwdin's projections, In1's p orbital along the axis of Vzz holds 0.35 electrons, and the two across it 0.36 each on average; In2's p orbital along the axis of Vzz holds 0.33 electrons, and the two across it 0.36 each on average. These counts move charge from anions to cations, so they compare only between sites with like neighbours, and to about 0.03 electron. In our tests an imbalance of under 0.2 electron followed the gradient poorly.", "Where the asymmetry is near 1, Vzz's sign and axis say little."]}, "run_times": {"this_property": ["r²SCAN single point with electric field gradients (25 atoms, 135 k-points): 10 s on 16 vCPUs (AMD EPYC).", "r²SCAN single point (25 atoms, 135 k-points): 17 s on 16 vCPUs (AMD EPYC).", "Together these used 7.2 vCPU-minutes."]}}